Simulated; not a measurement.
{"formula": "BaSbF7", "space_group": "P-1", "property": "electric field gradients and quadrupole couplings", "method": {"name": "r²SCAN", "program": "dft", "known_error": "In our tests on 74 crystals, 83 quadrupole couplings of various elements lay typically 10% from the measured ones, and within 25% four times in five, though small ones can be far off."}, "notes": ["The gradients are for atoms at rest. Vzz is the tensor's principal value of largest size. A coupling is the size of eQVzz/h, for the isotope's tabulated quadrupole moment Q (Stone, IAEA, INDC(NDS)-0833, 2021). A site's number counts its element's sites in the structure's order.", "Spin–orbit coupling is left out, which can move the gradients at and beside Sb. In our tests it moved some heavy elements' by next to nothing, and Bi's in Bi₂Se₃ by over half.", "The remaining notes are on the crystal's structure and ground state.", "The gap of a halide in r²SCAN is typically 25 to 35% too narrow, by our tests."], "caution": "Some of these results are doubtful; see the notes after them.", "structure": {"cell": {"a": 4.814, "b": 7.635, "c": 7.823, "alpha": 107.24, "beta": 102.82, "gamma": 90.29}, "sites": [["Ba", "2i", 0.1641, 0.3441, 0.2804], ["Sb", "2i", 0.3541, 0.1822, 0.7834], ["F", "2i", 0.0667, 0.0553, 0.8434], ["F", "2i", 0.1143, 0.1814, 0.5569], ["F", "2i", 0.2111, 0.4054, 0.9062], ["F", "2i", 0.2892, 0.5657, 0.6055], ["F", "2i", 0.3516, 0.6897, 0.2654], ["F", "2i", 0.4107, 0.8027, 0.9815], ["F", "2i", 0.4892, 0.9537, 0.6758]], "relaxed_in": "r²SCAN", "starting_structure": "a guess, made by putting other elements into another crystal's structure, and relaxing or resizing it with learned potentials"}, "values": {"sites": {"Ba": {"Vzz_1e21_V_per_m2": -10.7, "asymmetry": 0.89, "isotope": "137Ba", "quadrupole_coupling_size_MHz": 61.2, "highest_NQR_line_MHz": 34.4}, "Sb": {"Vzz_1e21_V_per_m2": -1.13, "asymmetry": 0.62, "Vzz_axis": "at 46° to its shortest bond (to F)", "isotope": "121Sb", "quadrupole_coupling_size_MHz": 14.9, "highest_NQR_line_MHz": 4.19}, "F1": {"Vzz_1e21_V_per_m2": 15.1, "asymmetry": 0.14}, "F2": {"Vzz_1e21_V_per_m2": 16.3, "asymmetry": 0.04}, "F3": {"Vzz_1e21_V_per_m2": 14.9, "asymmetry": 0.17}, "F4": {"Vzz_1e21_V_per_m2": -1.22, "asymmetry": 0.52}, "F5": {"Vzz_1e21_V_per_m2": 16.1, "asymmetry": 0.05}, "F6": {"Vzz_1e21_V_per_m2": 14.9, "asymmetry": 0.12}, "F7": {"Vzz_1e21_V_per_m2": 16.3, "asymmetry": 0.07}}}, "ground_state": {"method": "r²SCAN", "program": "dft", "energy_above_hull_meV_per_atom": 0, "magnetic_order": "none"}, "notes_on_the_results": {"notes": ["By Löwdin's projections, Sb's p orbital along the axis of Vzz holds 0.49 electrons, and the two across it 0.49 each on average. These counts move charge from anions to cations, so they compare only between sites with like neighbours, and to about 0.03 electron. In our tests an imbalance of under 0.2 electron followed the gradient poorly.", "Where the asymmetry is near 1, Vzz's sign and axis say little."]}, "run_times": {"this_property": ["r²SCAN single point with electric field gradients (18 atoms, 144 k-points): 12 s on 16 vCPUs (AMD EPYC).", "r²SCAN single point (18 atoms, 144 k-points): 16 s on 16 vCPUs (AMD EPYC).", "Together these used 7.5 vCPU-minutes."]}}